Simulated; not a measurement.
{"formula": "AuGe4Te5", "space_group": "I4/mmm", "property": "plasma frequency and Fermi velocity", "method": {"name": "r²SCAN+rVV10", "program": "The DFT code and BoltzTraP2 26.3.1", "known_error": "In our tests on 28 metals, its plasma frequencies missed the measured ones by 13% in the median and were mostly too high, most of all in the magnets Fe and FeSn, at 1.7 and 2.6 times the measured."}, "notes": ["BoltzTraP2 interpolated the bands from 572 irreducible k-points. The sums over the Fermi surface are at 300 K, without spin–orbit coupling. The plasma frequency is Drude's, unscreened. All electrons are taken to have one mean free path λ, which isn't calculated. Correlations that make electrons heavier are left out."], "values": {"plasma_frequency_eV": 4.04, "rms_fermi_velocity_1e5_m_per_s": 8.11, "resistivity_times_mean_free_path_1e-16_ohm_m2": 25.4, "lowest_plasma_frequency_eV": 3.45, "highest_plasma_frequency_eV": 5.01, "resistivity_times_mean_free_path_along_best_axis_1e-16_ohm_m2": 17.2, "resistivity_times_mean_free_path_along_worst_axis_1e-16_ohm_m2": 33.4}, "structure": {"cell": {"a": 4.145, "c": 29.461}, "sites": [["Au", "2a", 0, 0, 0], ["Ge", "4e", 0, 0, 0.1982], ["Ge", "4e", 0, 0, 0.4], ["Te", "2b", 0, 0, 0.5], ["Te", "4e", 0, 0, 0.0989], ["Te", "4e", 0, 0, 0.3001]], "relaxed_in": "r²SCAN+rVV10", "starting_structure": "a calculated one from the Alexandria database"}, "ground_state": {"method": "r²SCAN+rVV10", "program": "dft", "energy_above_hull_meV_per_atom": 61, "magnetic_order": "none"}, "notes_on_the_results": {"notes": ["The plasma frequency is 3.45 eV in the ab plane and 5.01 along c, with a root mean square of 4.04. On their own k-mesh, these sums have 0.24 states per eV and atom at the Fermi level.", "The resistivity times λ is 33.4 × 10⁻¹⁶ Ω m² in the ab plane and 17.2 along c, with a harmonic mean of 25.4."]}, "run_times": {"this_property": ["r²SCAN+rVV10 single point with band energies, 7 runs (10 atoms, 200 k-points): from 10 s (bands at 40 k-points) to 31 s (bands at 572 k-points) on 16 vCPUs (AMD EPYC), summing to 2.4 min.", "BoltzTraP2, band interpolation and Boltzmann transport, 4 runs (10 atoms, 5 bands): from 4 s (40 irreducible k-points) to 11 s (572 irreducible k-points) on 4 vCPUs (AMD EPYC), summing to 27 s.", "Together these used 40 vCPU-minutes."]}}